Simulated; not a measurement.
{"formula": "Y3AmV4O16", "space_group": "C222", "property": "refractive index and optical absorption", "method": {"name": "r²SCAN by independent particles, moved to HSE06's gap, without excitons, local fields, phonons or spin–orbit coupling", "program": "dft", "known_error": "We have no test on magnets, and in our tests on 54 other crystals with direct gaps over 1.2 eV, it missed the refractive index measured below the gap by 3% on average."}, "notes": ["Spin–orbit coupling, which is left out, splits a partly filled f shell, and may change the gap and this spectrum markedly.", "The onsets share the error of HSE06's gap. We have no test on such magnets, and in our tests on four magnetic dioxides of actinides HSE06 missed the measured gap by 0.3 eV on average.", "The remaining notes are on the crystal's structure and ground state.", "Nearly all the compounds of Am from which the hull is built are copies of like elements' compounds, so a missing competing phase is likelier than usual.", "A partly filled 5f shell has several states in r²SCAN, and a calculation can end in one that is up to 0.1 eV per atom above the lowest, with another gap and another ranking of the magnetic orders. In our tests against measurement, r²SCAN bound trivalent americium too weakly, by about 0.8 eV for each Am atom, and tetravalent by 0.4. So it can make americium divalent where it really isn't.", "The ground state's moments on americium are the spins alone, without the orbital moments that spin–orbit coupling brings. In trivalent americium, the usual kind, the orbital moment cancels the spin, so americium may really have no moment.", "r²SCAN puts the filled 5f levels of americium too high and the empty ones too low, so the real gap may be much wider than r²SCAN's, as it was by 1.5 to 2 eV in our tests of three dioxides.", "With spin–orbit coupling a gap in r²SCAN is usually too narrow, so it needn't be nearer the real one than the gap without.", "r²SCAN can choose the wrong magnetic order, or give one to a crystal that really has none."], "caution": "Some of these results are doubtful; see the notes after them.", "values": {"refractive_index_at_long_wavelengths": 1.98, "electronic_permittivity": 3.93, "refractive_index_at_589_nm": 2.03, "refractive_index_at_589_nm_by_polarisation": {"along a": 2.13, "along b": 1.97, "along c": 1.97}, "birefringence_at_long_wavelengths": 0.151, "birefringence_at_589_nm": 0.162, "abbe_number": 31, "onset_of_direct_absorption_at_1_per_μm_eV": 2.94, "onset_above_band_gap_eV": 0.03, "onset_of_direct_absorption_at_10_per_μm_eV": 4.91, "direct_absorption_at_589_nm_per_μm": 0, "efficiency_of_an_ideal_solar_cell_0.5_μm_thick_by_direct_absorption_percent": 1.6}, "structure": {"cell": {"a": 6.317, "b": 10.115, "c": 10.171}, "sites": [["Y", "2a", 0, 0, 0], ["Y", "4k", 0.25, 0.25, 0.2475], ["Am", "2c", 0.5, 0, 0.5], ["V", "2b", 0, 0.5, 0], ["V", "2d", 0, 0, 0.5], ["V", "4k", 0.25, 0.25, 0.7551], ["O", "8l", 0.0749, 0.3405, 0.6641], ["O", "8l", 0.0764, 0.1577, 0.8452], ["O", "8l", 0.1689, 0.094, 0.4078], ["O", "8l", 0.1729, 0.4083, 0.0915]], "relaxed_in": "r²SCAN", "starting_structure": "a guess, made by putting other elements into another crystal's structure, with its cell estimated from like compounds, by learned potentials and a fit to DFT's volumes"}, "ground_state": {"method": "r²SCAN", "program": "dft", "energy_above_hull_meV_per_atom": 2, "magnetic_order": "ferromagnetic", "kind_of_order_is_decided_in_this_method": false}, "notes_on_the_results": {"notes": ["Every transition is moved up by 2.23 eV, which makes the least direct gap 2.92 eV, as in HSE06. That is also its band gap, to within 0.02 eV. The calculated cell is nearly 2 copies of a smaller one, whose bands it folds together, so the least direct gap here may be an indirect gap of that smaller cell.", "The transition across r²SCAN's least direct gap, at Γ in this cell's folded zone, is forbidden or nearly so: its Kane energy 2|p|²/m is under 0.01 eV. No transition at that point up to 3.0 eV higher has a mean Kane energy of 1 eV.", "Some polarisation reaches 1 per μm at 2.92 eV, but from 3.00 to 3.60 eV none does, and only at 4.09 eV do they all. By axis, it is first reached at 2.92 eV along a, 2.95 eV along b and 4.09 eV along c. In between, the strongest absorption falls back to 0.00 per μm, at 3.34 eV.", "Up to 10 eV, the mean ε₂, smoothed by 0.1 eV, has 5 peaks, of which the lowest in energy and the most prominent are 0.58 at 4.4 eV, 1.0 at 5.0 eV, 5.5 at 6.7 eV and 6.3 at 9.2 eV.", "Sunlight (AM1.5G) offers 2.4 mA/cm² above the band gap of 2.91 eV, of which a film 500 nm thick on a mirror, with no reflection at its front, absorbs 0.7. With only the radiative loss of a perfect absorber with that gap, a film's efficiency would be 1.6%. That is as uncertain as the absorption near the edge.", "The shift exceeds the gap that it corrects, so the strength of the absorption near the edge is uncertain. Where that absorption is strong, the index is uncertain too, even at long wavelengths. In a magnet one shift for all transitions is crude, and those within an ion's own shell, which colour many such crystals, are missing. With Am, spin–orbit coupling could lower the edge by anything from almost nothing to about 1.2 eV, and no value from this spectrum is corrected for that. If p, d or f levels of Am form a band edge, spin–orbit coupling mixes them, which can brighten a weak or forbidden transition, though not one that parity forbids, and can shrink the spread between polarisations. r²SCAN misplaces the f levels of Am, so the transitions from or to them are unreliable.", "A weaker band lies below the main absorption, and the onset at 1 per μm may be either's.", "The remaining notes are on the crystal's structure and ground state.", "The magnetic order is undecided, since the lowest states are too close to rank with confidence."]}, "run_times": {"this_property": ["HSE06 single point with band energies, 2 runs (24 atoms, 24 k-points, bands at 4 k-points, spin-polarised): 3.8 to 7.0 min each on 16 vCPUs.", "PBEsol+U single point, 2 runs (24 atoms, 12 k-points, spin-polarised): 24 to 40 s each on 4 vCPUs (Intel Xeon).", "PBEsol+U search for the lowest filling of the orbitals (24 atoms, 12 k-points, spin-polarised, light settings): 2.2 min on 4 vCPUs (Intel Xeon).", "r²SCAN single point with independent-particle optics, 2 runs (24 atoms, 144 k-points, spin-polarised): 3.2 min (1 k-point for the optics, 78 empty bands) and 23 min (118 empty bands, k·p interpolation between the k-points) on 16 vCPUs (Intel Xeon).", "Together these used 10 vCPU-hours."]}}